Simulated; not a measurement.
{"formula": "TlTcH2Br8", "space_group": "C2/m", "property": "refractive index and optical absorption", "method": {"name": "r²SCAN+rVV10 by independent particles, moved to HSE06's gap, without excitons, local fields, phonons or spin–orbit coupling", "program": "dft", "known_error": "We have no test on magnets, and in our tests on 54 other crystals with direct gaps over 1.2 eV, it missed the refractive index measured below the gap by 3% on average."}, "notes": ["Spin–orbit coupling, which is left out, may change the gap and this spectrum.", "The onsets share the error of HSE06's gap. In our one test on a magnet of a 4d or 5d metal HSE06's gap was about 2 eV wider than the measured one, and in 44 magnetic insulators of 3d metals it missed by 0.7 eV on average.", "The remaining notes are on the crystal's structure and ground state.", "Without a U, the gap in r²SCAN+rVV10 of a compound with moments on an open d shell can be several times too narrow.", "r²SCAN+rVV10 can choose the wrong magnetic order, or give one to a crystal that really has none."], "caution": "Some of these results are doubtful; see the notes after them.", "values": {"refractive_index_at_long_wavelengths": 2.84, "electronic_permittivity": 8.92, "refractive_index_at_589_nm": 2.01, "refractive_index_at_589_nm_by_polarisation": {"along c": 1.12, "along b": 2.36, "perpendicular to the bc plane": 2.54}, "birefringence_at_long_wavelengths": 1.963, "birefringence_at_589_nm": 1.422, "abbe_number": null, "onset_of_direct_absorption_at_1_per_μm_eV": 1.05, "onset_above_band_gap_eV": 0.15, "onset_of_direct_absorption_at_10_per_μm_eV": 1.07, "direct_absorption_at_589_nm_per_μm": 5.4, "efficiency_of_an_ideal_solar_cell_0.5_μm_thick_by_direct_absorption_percent": 25.9}, "structure": {"cell": {"a": 10.541, "b": 7.883, "c": 7.901, "beta": 92.98}, "sites": [["Tl", "2a", 0, 0, 0], ["Tc", "2c", 0, 0, 0.5], ["H", "4i", 0.2679, 0, 0.7872], ["Br", "4i", 0.2384, 0, 0.5217], ["Br", "4i", 0.2898, 0, 0.9766], ["Br", "8j", 0.0023, 0.2267, 0.2782]], "relaxed_in": "r²SCAN+rVV10", "starting_structure": "a calculated one from the Alexandria database"}, "ground_state": {"method": "r²SCAN+rVV10", "program": "dft", "energy_above_hull_meV_per_atom": 25, "magnetic_order": "antiferromagnetic"}, "notes_on_the_results": {"notes": ["Every transition is moved up by 0.34 eV, which makes the least direct gap 1.05 eV, as in HSE06. The band gap in HSE06 is 0.91 eV, and without phonons nothing is absorbed between the two.", "The transition across r²SCAN+rVV10's least direct gap is allowed: its Kane energy 2|p|²/m is 1.04 eV, as a mean over polarisations.", "Some polarisation reaches 1 per μm at 1.05 eV, and at 1.63 eV all of them do, a spread of 0.58 eV. The first polarisation lies along c and the last perpendicular to the bc plane, 89° apart.", "Up to 8 eV, the mean ε₂, smoothed by 0.1 eV, has 6 peaks, of which the lowest in energy and the most prominent are 24 at 1.2 eV, 3.1 at 3.2 eV, 3.5 at 5.8 eV and 4.9 at 6.8 eV.", "Light of 589 nm lies above the direct gap, so the index there is the real part of a complex one, which we haven't tested and which can change fast with the wavelength. The mean index rises by 0.4251 from 656 to 486 nm, for an Abbe number of 2.4, which doesn't count, since the crystal absorbs at or near those wavelengths.", "The mean indices, the absorption, its onsets and the efficiency are from n and k averaged over the three principal polarisations, whose permittivities are the eigenvalues of the complex tensor. The electronic permittivity is the mean of those eigenvalues in the static limit, and so needn't be the mean index squared. At 589 nm the three polarisations have indices of 1.12, 2.36 and 2.54, and coefficients 4πk/λ of 9.1, 2.4 and 4.7 per μm. The onsets that are given for single polarisations are for linear ones, which needn't be these. Where the polarisations differ much, a real film or powder can be far from their mean, depending on its grains' size and orientation.", "Sunlight (AM1.5G) offers 52.1 mA/cm² above the band gap of 0.91 eV, of which a film 500 nm thick on a mirror, with no reflection at its front, absorbs 45.5 by direct transitions. With only the radiative loss of a perfect absorber with that gap, a film's efficiency would be 25.9%.", "Part of the solar current comes from photon energies at which a polarisation has a negative ε₁, and a flat face would reflect over 90% of its light. Leaving those k out would lower the efficiency from 25.9 to 19.3%.", "In a magnet one shift for all transitions is crude, and those within an ion's own shell, which colour many such crystals, are missing. Local fields would lower the index and the absorption most for light polarised perpendicular to its chains. With Tl, spin–orbit coupling could lower the edge by anything from almost nothing to about 1.2 eV, and no value from this spectrum is corrected for that. If p, d or f levels of Tl form a band edge, spin–orbit coupling mixes them, which can shrink the spread between polarisations.", "The remaining notes are on the crystal's structure and ground state.", "The crystal's relaxation began in space group P-1 with 12 atoms in the primitive cell, and ended within 0.03 Å of the higher symmetry of space group C2/m."]}, "run_times": {"this_property": ["HSE06 single point with band energies (24 atoms, 12 k-points, bands at 11 k-points, spin-polarised): 42 s on 32 vCPUs (AMD EPYC).", "PBEsol+U single point (24 atoms, 8 k-points, spin-polarised): 14 s on 4 vCPUs (Intel Xeon).", "HSE06 single point (24 atoms, 12 k-points, spin-polarised): 31 s on 32 vCPUs (Intel Xeon).", "r²SCAN+rVV10 single point with independent-particle optics (24 atoms, 72 k-points, 36-point k-mesh for the optics, 213 bands, k·p interpolation between the k-points, spin-polarised): 87 s on 16 vCPUs (Intel Xeon).", "r²SCAN+rVV10 single point with independent-particle optics (24 atoms, 72 k-points, 1 k-point for the optics, 47 empty bands, spin-polarised): 1.8 min on 16 vCPUs (Intel Xeon).", "Together these used 91 vCPU-minutes."]}}